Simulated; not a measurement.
{"formula": "NiSe2", "space_group": "Pa-3", "property": "phonon spectrum", "method": {"name": "harmonic phonons by finite displacements in r²SCAN", "program": "The DFT code for the forces and phonopy 4.13 for the interpolation, with our own scripts for the force constants and sums", "known_error": "In our tests of r²SCAN on magnetic insulators, mostly with a U, the highest optical frequency at Γ, without any longitudinal shift, was typically 1% from the measured one and at worst 35% (17 crystals), and the entropy, which lacks the spins' part, up to 22% too low (4)."}, "notes": ["The force constants are from frozen waves at 8 distinct wavevectors, on a superlattice that is at least 12 Å across.", "Its magnetic state has less symmetry than its space group, as has any distortion that comes with it, which can split modes, and where it makes two kinds of one named point, the softer is listed.", "The LO–TO splitting is from Born charges and ε∞ found by perturbation theory with PBEsol+U, on the crystal as relaxed in PBEsol+U, with a U of 6.2 eV on Ni, so the longitudinal modes and the highest frequency are less sure than the rest.", "The sums over the modes are given whether or not the crystal survives to each temperature, and leave out anharmonicity, thermal expansion and the spins' part.", "An instability between the calculated wavevectors could be missed, as could a weak one to a uniform strain.", "The Debye temperature is that of a Debye spectrum with the same mean frequency, and can lie far from the usual one, which rests on the sound waves.", "The dispersion's lines are in the reciprocal axes of the conventional cell, and run from Γ up to the wave that doubles the primitive cell. A point with * is interpolated, which is least sure for the lowest branches, and can make a real mode imaginary. At ζ = 0 the longitudinal modes have their shift for that direction. The moments make some equivalent directions unlike. Each line is only one of those, and its indices don't say which.", "The remaining notes are on the crystal's structure and ground state.", "r²SCAN's large moments can open a gap in a chalcogenide or pnictide of Fe, Co or Ni that is really a metal, as FeSe is, though a real gap may also be over twice as wide.", "r²SCAN can choose the wrong magnetic order, or give one to a crystal that really has none."], "caution": "The crystal's structure or ground state is in some doubt; see the notes after the results.", "structure": {"cell": {"a": 6.034}, "sites": [["Ni", "4a", 0, 0, 0], ["Se", "8c", 0.3861, 0.3861, 0.3861]], "relaxed_in": "r²SCAN", "starting_structure": "a measured one from the Crystallography Open Database"}, "values": {"has_imaginary_modes": false, "highest_frequency_cm-1": 266, "optical_frequencies_at_gamma_cm-1": [104, 105, 106, 110, 113, 116, 145, 147, 148, 152, 152, 153, 157, 160, 167, 169, 170, 172, 172, 174, 175, 182, 186, 188, 190, 191, 196, 203, 204, 250, 265, 265, 266], "frequencies_at_zone_boundary_cm-1": {"X": [71, 73, 73, 74, 114, 115, 120, 122, 124, 127, 129, 131, 135, 136, 137, 139, 165, 166, 171, 172, 173, 180, 180, 183, 186, 188, 189, 189, 194, 195, 198, 201, 259, 259, 265, 266], "M": [97, 97, 98, 98, 106, 106, 107, 107, 122, 122, 126, 126, 143, 143, 146, 146, 150, 150, 154, 154, 179, 179, 183, 183, 189, 189, 192, 192, 200, 200, 202, 202, 263, 263, 263, 263], "R": [108, 108, 108, 108, 111, 111, 111, 111, 120, 120, 120, 120, 125, 125, 125, 125, 167, 167, 167, 167, 172, 172, 172, 172, 192, 192, 192, 192, 203, 203, 203, 203, 263, 263, 263, 263]}, "dispersion_cm-1": {"(ζ, 0, 0)": {"ζ = 0": [0, 0, 0, 104, 106, 106, 110, 113, 116, 145, 147, 148, 152, 152, 153, 157, 160, 167, 169, 170, 172, 172, 174, 175, 182, 186, 188, 190, 191, 196, 203, 210, 250, 265, 265, 266], "ζ = 1/4*": [39, 39, 65, 96, 99, 111, 114, 116, 118, 139, 141, 141, 144, 148, 152, 156, 161, 162, 165, 166, 172, 177, 177, 181, 185, 187, 190, 193, 194, 197, 204, 205, 254, 263, 265, 266], "ζ = 1/2": [72, 72, 73, 73, 117, 117, 122, 122, 129, 129, 131, 131, 138, 138, 140, 140, 163, 163, 168, 168, 173, 173, 183, 183, 187, 187, 193, 193, 198, 198, 203, 203, 259, 259, 266, 266]}, "(ζ, ζ, 0)": {"ζ = 0": [0, 0, 0, 104, 106, 106, 110, 113, 116, 145, 147, 148, 152, 152, 153, 157, 160, 167, 169, 170, 172, 172, 174, 175, 182, 186, 188, 190, 191, 196, 204, 209, 250, 265, 265, 266], "ζ = 1/4*": [55, 59, 86, 101, 102, 106, 109, 116, 124, 132, 136, 136, 141, 142, 151, 153, 159, 160, 163, 169, 173, 174, 178, 183, 184, 186, 192, 197, 198, 199, 202, 204, 256, 264, 265, 265], "ζ = 1/2": [99, 99, 99, 99, 108, 108, 108, 108, 127, 127, 127, 127, 144, 144, 144, 144, 152, 152, 152, 152, 179, 179, 179, 179, 190, 190, 190, 190, 204, 204, 204, 204, 263, 263, 263, 263]}, "(ζ, ζ, ζ)": {"ζ = 0": [0, 0, 0, 104, 105, 107, 110, 113, 116, 145, 147, 148, 152, 152, 153, 157, 160, 167, 169, 170, 172, 172, 174, 175, 182, 186, 188, 190, 191, 197, 204, 208, 250, 265, 265, 266], "ζ = 1/4*": [66, 68, 100, 104, 106, 107, 112, 114, 115, 128, 130, 132, 137, 138, 147, 151, 154, 160, 162, 166, 175, 177, 179, 182, 187, 189, 192, 196, 197, 199, 201, 203, 258, 264, 264, 265], "ζ = 1/2": [108, 108, 108, 108, 111, 111, 111, 111, 120, 120, 120, 120, 125, 125, 125, 125, 167, 167, 167, 167, 172, 172, 172, 172, 192, 192, 192, 192, 203, 203, 203, 203, 263, 263, 263, 263]}}, "density_of_states": {"bin_width_cm-1": 20, "percent_of_modes": [0, 0, 1, 3, 6, 13, 16, 11, 13, 19, 7, 0, 2, 9]}, "mean_frequency_cm-1": 162, "mean_frequency_by_element_cm-1": {"Ni": 159, "Se": 163}, "debye_temperature_of_the_mean_frequency_K": 310, "widest_gap_cm-1": 40, "branch_groups": [{"branches": 32, "range_cm-1": [0, 210], "kinetic_energy_percent": {"Se": 63, "Ni": 37}}, {"branches": 4, "range_cm-1": [250, 266], "kinetic_energy_percent": {"Se": 99}}], "zero_point_energy_meV_per_atom": 30.1, "vibrational_free_energy_meV_per_atom": {"50 K": 30, "100 K": 26, "200 K": 8, "298 K": -21, "600 K": -154, "1000 K": -391}, "vibrational_entropy_J_per_K_mol_atoms": {"50 K": 2.5, "100 K": 10.5, "200 K": 24.0, "298 K": 33.2, "600 K": 50.1, "1000 K": 62.8}, "isochoric_heat_capacity_J_per_K_mol_atoms": {"50 K": 6.6, "100 K": 16.2, "200 K": 22.1, "298 K": 23.6, "600 K": 24.6, "1000 K": 24.8}, "isochoric_specific_heat_at_298_K_J_per_g_K": 0.327, "mean_on_site_force_constant_N_per_m": {"Ni": 93, "Se": 138}, "rms_displacement_along_one_axis_at_298_K_Å": {"Ni": 0.084, "Se": 0.076}, "rms_displacement_along_one_axis_at_0_K_Å": {"Ni": 0.044, "Se": 0.039}}, "measured": ["Measured: Debye temperature 297 K (calorimetric, near 0 K, from T^3 law).", "Measured: Debye temperature 297 K (calorimetric).", "Measured: heat capacity 74.5 J/(mol K) (298 K).", "Measured: heat capacity 74.5 J/(mol K) (298.15 K).", "Measured: heat capacity 74.5 J/(mol K), or 24.833 J/(K·mol of atoms) (298 K).", "Measured: standard entropy 24.74 cal/(mol K), or 34.5 J/(K·mol of atoms) (298 K).", "Measured: standard entropy 24.74 cal/(mol K) (298 K).", "Measured: standard entropy 24.74 cal/(mol K), or 34.5 J/(K·mol of atoms) (pyrite, powder, 298.15 K, calorimetry)."], "ground_state": {"method": "r²SCAN", "program": "dft", "energy_above_hull_meV_per_atom": 0, "magnetic_order": "antiferromagnetic"}, "notes_on_the_results": {"notes": ["The optical frequencies at Γ are without the shift of the longitudinal modes, which takes none above the highest.", "The zone's boundary is listed only where a wave doubles the cell. The softest mode there has 72% of its kinetic energy on Se and 28% on Ni, and moves the atoms mostly across the wavevector. Se moves furthest.", "The forces are those of its calculated antiferromagnetic order at 0 K.", "The remaining notes are on the crystal's structure and ground state.", "In its magnetic order, a distortion strains the crystal by up to 0.2% and shifts atoms by up to 0.02 Å, which is averaged out in the structure that is given."]}, "run_times": {"this_property": ["r²SCAN single point, 82 runs (spin-polarised): from 67 s (24 atoms, 128 k-points) to 12 min (48 atoms, 64 k-points) on 16 vCPUs, summing to 6.9 h.", "PBEsol+U single point (24 atoms, 24 k-points, spin-polarised): 29 s on 4 vCPUs (Intel Xeon).", "PBEsol+U single point, 2 runs (24 atoms, spin-polarised): 18 s (100 k-points) and 22 s (128 k-points) on 16 vCPUs (AMD EPYC).", "PBEsol+U relaxation (24 atoms, 48 k-points, spin-polarised, 5 steps): 34 s on 16 vCPUs (Intel Xeon).", "PBEsol+U single point with band energies, 3 runs (24 atoms, 100 k-points, spin-polarised): from 37 s (bands at 10 k-points) to 65 s (bands at 21 k-points) on 16 vCPUs, summing to 2.6 min.", "PBEsol+U DFPT permittivity and Born charges with their ground state (24 atoms, 100 k-points, further k-points of its own for the field's response, spin-polarised): 4.1 min on 16 vCPUs (Intel Xeon).", "phonopy, phonon spectrum and thermal properties from given force constants (12 atoms): 3 s on 4 vCPUs (AMD EPYC).", "phonopy, phonon density of states from given force constants (12 atoms): 2 s on 4 vCPUs (AMD EPYC).", "phonopy, phonon dispersion from given force constants (12 atoms): 2 s on 4 vCPUs (AMD EPYC).", "Together these used 112 vCPU-hours."]}}